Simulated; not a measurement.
{"formula": "Ni5Pt6Zn", "space_group": "Immm", "property": "Bader charges", "method": {"name": "r²SCAN, with Bader's analysis of the density", "program": "our DFT code", "known_error": "In our tests on over 100 crystals, our DFT code's and VASP's mean charges of an element differed by 0.01 e in the median, and by about 0.3 e at most, in perchlorates, where our DFT code's match a calculation with all the electrons."}, "notes": ["Sites are numbered by element in the order of the structure's list, and are given only where an element's atoms differ by 0.05 e or more.", "A Bader charge is not an oxidation state: in a salt it's usually smaller, and in an alloy it also counts how the atoms share the space.", "Our own script averages the atoms' charges, and gives any maximum of the density on a bond between two like atoms of a non-metal or metalloid to those atoms.", "Electrons between the atoms, as in an electride, count as an atom's unless the density has a maximum there.", "The values leave out spin–orbit coupling.", "The remaining notes are on the crystal's structure and ground state.", "r²SCAN can give a metal moments that are too large, or that the real one lacks, and can choose the wrong order."], "structure": {"cell": {"a": 3.862, "b": 7.142, "c": 11.575}, "sites": [["Ni", "2a", 0, 0, 0], ["Ni", "4i", 0, 0, 0.3331], ["Ni", "4j", 0.5, 0, 0.1687], ["Pt", "4h", 0, 0.2563, 0.5], ["Pt", "8l", 0, 0.2473, 0.1676], ["Zn", "2d", 0.5, 0, 0.5]], "relaxed_in": "r²SCAN", "starting_structure": "a calculated one from the Alexandria database"}, "values": {"mean_charges_e": {"Ni": 0.43, "Pt": -0.47, "Zn": 0.68}, "charges_of_unlike_sites_e": {"Ni1": 0.47, "Ni2": 0.42, "Ni3": 0.42}, "mean_basin_volumes_Å3": {"Ni": 9.9, "Pt": 16.7, "Zn": 9.8}}, "ground_state": {"method": "r²SCAN", "program": "our DFT code", "energy_above_hull_meV_per_atom": 8, "magnetic_order": "ferromagnetic"}, "run_times": {"this_property": ["Our DFT code, r²SCAN single point with Bader charges (12 atoms, 540 k-points, spin-polarised): 64 s on 16 vCPUs (Intel Xeon)."]}}